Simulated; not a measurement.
{"formula": "V3O7", "space_group": "Pmmn", "property": "a calculation that gave no result", "of": {"calculation": "magnetocrystalline anisotropy", "settings": {"functional": "r2SCAN", "self-consistent": false}}, "method": {"name": "magnetocrystalline anisotropy, for the crystal as relaxed in r²SCAN+U+rVV10 (U = 1 eV on V)", "program": "dft"}, "notes": ["The remaining notes are on the crystal's structure and ground state.", "r²SCAN+U+rVV10 can choose the wrong magnetic order, or give one to a crystal that really has none.", "A U can give moments to a compound with one d electron that really has none, as it does the metal SrVO₃, and VO₂, whose ions really pair."], "caution": "The crystal's structure or ground state is in some doubt; see the notes after the results.", "structure": {"origin_choice": 2, "cell": {"a": 5.393, "b": 10.659, "c": 4.196}, "sites": [["V", "2a", 0.25, 0.25, 0.119], ["V", "4e", 0.25, 0.5234, 0.8878], ["O", "2a", 0.25, 0.25, 0.4977], ["O", "4e", 0.25, 0.5294, 0.5128], ["O", "8g", 0.0206, 0.1144, 0.9989]], "relaxed_in": "r²SCAN+U+rVV10 (U = 1 eV on V)", "starting_structure": "a calculated one from the Alexandria database"}, "ground_state": {"method": "r²SCAN+U+rVV10", "program": "dft", "energy_above_hull_meV_per_atom": 40, "magnetic_order": "ferromagnetic", "kind_of_order_is_decided_in_this_method": false}, "notes_on_the_results": {"notes": ["The anisotropy is not settled, since the spins' response to spin–orbit coupling could not be solved in second variation. Self-consistent runs, which don't need that response, weren't made.", "The remaining notes are on the crystal's structure and ground state.", "Another structure of this formula, one from the Materials Project in space group C2/c, lies 36 meV per atom below the crystal.", "The magnetic order is undecided, since the lowest states are too close to rank with confidence."]}, "run_times": {"this_calculation": ["r²SCAN single point with force-theorem magnetic anisotropy, stopped by an error (20 atoms, 64 k-points, spin-polarised): 30 s on 16 vCPUs (AMD EPYC).", "r²SCAN single point (20 atoms, 64 k-points, spin-polarised): 42 s on 4 vCPUs (AMD EPYC).", "pymatgen, Ewald sums of magnetic dipoles: 1 s on 4 vCPUs (AMD EPYC).", "Together these used 11 vCPU-minutes."]}}